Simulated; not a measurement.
{"formula": "MnSnF4", "space_group": "P-1", "property": "Bader charges", "method": {"name": "r²SCAN+U (U = 1.7 eV on Mn), with Bader's analysis of the density", "program": "our DFT code", "known_error": "In our tests on over 100 crystals, our DFT code's and VASP's mean charges of an element differed by 0.01 e in the median, and by about 0.3 e at most, in perchlorates, where our DFT code's match a calculation with all the electrons."}, "notes": ["A Bader charge is not an oxidation state: in a salt it's usually smaller, and in an alloy it also counts how the atoms share the space.", "Our own script averages the atoms' charges, and gives any maximum of the density on a bond between two like atoms of a non-metal or metalloid to those atoms.", "The values leave out spin–orbit coupling.", "The remaining notes are on the crystal's structure and ground state.", "In our tests on five chlorides and bromides, the gap in r²SCAN with a U was up to 1.5 eV too narrow. We have tested no fluoride, whose gap may be several eV too narrow.", "r²SCAN+U can choose the wrong magnetic order, or give one to a crystal that really has none."], "structure": {"cell": {"a": 5.192, "b": 5.552, "c": 6.847, "alpha": 71.22, "beta": 70.49, "gamma": 89.35}, "sites": [["Mn", "1a", 0, 0, 0], ["Mn", "1e", 0.5, 0.5, 0], ["Sn", "2i", 0.2253, 0.7336, 0.5615], ["F", "2i", 0.0246, 0.9883, 0.3095], ["F", "2i", 0.173, 0.4597, 0.3108], ["F", "2i", 0.2303, 0.3664, 0.8691], ["F", "2i", 0.3569, 0.8411, 0.8656]], "relaxed_in": "r²SCAN+U (U = 1.7 eV on Mn)", "starting_structure": "a calculated one from the Alexandria database"}, "values": {"mean_charges_e": {"Mn": 1.66, "Sn": 1.62, "F": -0.82}, "mean_basin_volumes_Å3": {"Mn": 10.1, "Sn": 21.0, "F": 14.1}}, "ground_state": {"method": "r²SCAN+U", "program": "our DFT code", "energy_above_hull_meV_per_atom": 16, "magnetic_order": "antiferromagnetic"}, "run_times": {"this_property": ["Our DFT code, r²SCAN+U single point with Bader charges (24 atoms, 147 k-points, spin-polarised): 68 s on 16 vCPUs (AMD EPYC)."]}}